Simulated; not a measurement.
{"series": "On amorphous AlF₃, HL hands one L to one Al atom, and leaves with one of the surface's halogen atoms", "what_changes": "the ligand L", "about": "These values are gathered from the members' own records, and the series may have further members that aren't given here. A pair of members is compared in the methods that have both. The methods disagree on it if two put it in opposite orders, each by more than any stated margin, and it's otherwise too close to tell if one is within that margin. Signs are counted likewise. A percentage is null where the mean size is within the margin. Agreement between methods doesn't show that they're right.", "quantities": [{"quantity": "the barrier from the lowest earlier minimum on the surface to the saddle, in eV", "methods_and_checks": ["A model of a step in thermal atomic layer etching. Materials and reagents are varied systematically, so this pair needn't be a known or workable etch. A star marks what is bound to the surface. Each gas is the one written molecule, though some would condense or form dimers, as those of Al and Ga do strongly. Plane-wave PAW DFT on slabs in the DFT code, with no zero-point terms. A learned potential proposed the structures, r²SCAN+rVV10 converged them, and any other method is a single point on those. This sort missed our check against the temperatures at which chlorosilanes begin to exchange Cl for F on fluoride powders, which tests only an order. Over 14 cases, the path's highest point over the free reagent in r²SCAN+rVV10 put 16 of 22 like pairs (73%) in the measured order, where the mark was 75% and chance gives 50%. No other reagent or sort of surface was tested. Si(CH₃)₄, which doesn't react, lay above SiCl₄ on 5 of the 5 fluorides that have both values, where the mark was 5 of 6. No single step's measured barrier was found. RPBE has no dispersion term, so can put a state that dispersion binds, as it does a large adsorbed molecule, far too high. The methods' agreement is therefore also counted without it. A search with twice the effort and another seed led DFT to a highest saddle or a product over 0.1 eV lower in 8 of 28 repeated cases (by up to 1.19 eV), and to another sort of outcome in 3. On bare oxides alone, it found a lower one in 4 of 7. "], "members": [{"member": "Cl", "note": "F* + HCl → Cl* + HF. H goes to a terminal F of the same Al atom. In r²SCAN+rVV10 this path's own products lie 0.2 eV above the saddle. No path was converged up to one of its minima, so a higher saddle may lie there. Its own record lists a doubt. It counts from the gas bound at another site.", "r²SCAN+rVV10": 0.95, "HSE06-D3(BJ)": 0.96, "rev-vdW-DF2": 0.89, "RPBE": 0.76, "ωB97M-V": 1.03}, {"member": "acac", "note": "F* + Hacac → acac* + HF. acac is acetylacetonate. H goes to a bridging F of the same Al atom. In r²SCAN+rVV10 this path's own products lie 1.3 eV above the saddle. No path was converged up to one of its minima, so a higher saddle may lie there. Its path ends far above the lowest product."}, {"member": "hfac", "note": "F* + Hhfac → hfac* + HF. hfac is hexafluoroacetylacetonate. H goes to a terminal F of the same Al atom. In r²SCAN+rVV10 this path's own products lie 0.5 eV above the saddle. No path was converged up to one of its minima, so a higher saddle may lie there. Its own record lists a doubt. It counts from the gas bound at another site.", "r²SCAN+rVV10": 1.68, "HSE06-D3(BJ)": 1.7, "rev-vdW-DF2": 1.65, "RPBE": 1.64, "ωB97M-V": 1.6}], "agreement": {"margin": 0.03, "all methods but RPBE": {"on_each_member's_sign": {"agree": 2, "disagree": 0}, "on_each_pair's_order": {"agree": 1, "disagree": 0}}, "all methods": {"on_each_member's_sign": {"agree": 2, "disagree": 0}, "on_each_pair's_order": {"agree": 1, "disagree": 0}}, "HSE06-D3(BJ) against r²SCAN+rVV10": {"on_each_member's_sign": {"agree": 2, "disagree": 0}, "on_each_pair's_order": {"agree": 1, "disagree": 0}, "mean_difference": 0.015, "mean_absolute_difference_as_percent_of_the_mean_size": 1.1, "mean_absolute_difference_in_changes_between_members_as_percent_of_their_mean_size": 1.4}, "rev-vdW-DF2 against r²SCAN+rVV10": {"on_each_member's_sign": {"agree": 2, "disagree": 0}, "on_each_pair's_order": {"agree": 1, "disagree": 0}, "mean_difference": -0.045, "mean_absolute_difference_as_percent_of_the_mean_size": 3.4, "mean_absolute_difference_in_changes_between_members_as_percent_of_their_mean_size": 4.1}, "ωB97M-V against r²SCAN+rVV10": {"on_each_member's_sign": {"agree": 2, "disagree": 0}, "on_each_pair's_order": {"agree": 1, "disagree": 0}, "mean_difference": 0.0, "mean_absolute_difference_as_percent_of_the_mean_size": 6.1, "mean_absolute_difference_in_changes_between_members_as_percent_of_their_mean_size": 21.9}, "RPBE against r²SCAN+rVV10": {"on_each_member's_sign": {"agree": 2, "disagree": 0}, "on_each_pair's_order": {"agree": 1, "disagree": 0}, "mean_difference": -0.115, "mean_absolute_difference_as_percent_of_the_mean_size": 8.7, "mean_absolute_difference_in_changes_between_members_as_percent_of_their_mean_size": 20.5}}}, {"quantity": "the saddle's energy from the gas, in eV", "methods_and_checks": ["A model of a step in thermal atomic layer etching. Materials and reagents are varied systematically, so this pair needn't be a known or workable etch. A star marks what is bound to the surface. Each gas is the one written molecule, though some would condense or form dimers, as those of Al and Ga do strongly. Plane-wave PAW DFT on slabs in the DFT code, with no zero-point terms. A learned potential proposed the structures, r²SCAN+rVV10 converged them, and any other method is a single point on those. This sort missed our check against the temperatures at which chlorosilanes begin to exchange Cl for F on fluoride powders, which tests only an order. Over 14 cases, the path's highest point over the free reagent in r²SCAN+rVV10 put 16 of 22 like pairs (73%) in the measured order, where the mark was 75% and chance gives 50%. No other reagent or sort of surface was tested. Si(CH₃)₄, which doesn't react, lay above SiCl₄ on 5 of the 5 fluorides that have both values, where the mark was 5 of 6. No single step's measured barrier was found. RPBE has no dispersion term, so can put a state that dispersion binds, as it does a large adsorbed molecule, far too high. The methods' agreement is therefore also counted without it. A search with twice the effort and another seed led DFT to a highest saddle or a product over 0.1 eV lower in 8 of 28 repeated cases (by up to 1.19 eV), and to another sort of outcome in 3. On bare oxides alone, it found a lower one in 4 of 7. "], "members": [{"member": "Cl", "note": "F* + HCl → Cl* + HF. H goes to a terminal F of the same Al atom. In r²SCAN+rVV10 this path's own products lie 0.2 eV above the saddle. No path was converged up to one of its minima, so a higher saddle may lie there. Its own record lists a doubt.", "r²SCAN+rVV10": 0.11, "HSE06-D3(BJ)": 0.22, "rev-vdW-DF2": 0.19, "RPBE": 0.53, "ωB97M-V": 0.27}, {"member": "acac", "note": "F* + Hacac → acac* + HF. acac is acetylacetonate. H goes to a bridging F of the same Al atom. In r²SCAN+rVV10 this path's own products lie 1.3 eV above the saddle. No path was converged up to one of its minima, so a higher saddle may lie there. Its path ends far above the lowest product."}, {"member": "hfac", "note": "F* + Hhfac → hfac* + HF. hfac is hexafluoroacetylacetonate. H goes to a terminal F of the same Al atom. In r²SCAN+rVV10 this path's own products lie 0.5 eV above the saddle. No path was converged up to one of its minima, so a higher saddle may lie there. Its own record lists a doubt.", "r²SCAN+rVV10": -0.13, "HSE06-D3(BJ)": 0.16, "rev-vdW-DF2": 0.19, "RPBE": 1.27, "ωB97M-V": -0.09}], "agreement": {"margin": 0.03, "all methods but RPBE": {"on_each_member's_sign": {"agree": 1, "disagree": 1}, "on_each_pair's_order": {"agree": 0, "disagree": 0, "too_close_to_tell": 1}}, "all methods": {"on_each_member's_sign": {"agree": 1, "disagree": 1}, "on_each_pair's_order": {"agree": 0, "disagree": 1}}, "HSE06-D3(BJ) against r²SCAN+rVV10": {"on_each_member's_sign": {"agree": 1, "disagree": 1}, "on_each_pair's_order": {"agree": 1, "disagree": 0}, "mean_difference": 0.2, "mean_absolute_difference_as_percent_of_the_mean_size": 166.7, "mean_absolute_difference_in_changes_between_members_as_percent_of_their_mean_size": 75.0}, "rev-vdW-DF2 against r²SCAN+rVV10": {"on_each_member's_sign": {"agree": 1, "disagree": 1}, "on_each_pair's_order": {"agree": 0, "disagree": 0, "too_close_to_tell": 1}, "mean_difference": 0.2, "mean_absolute_difference_as_percent_of_the_mean_size": 166.7, "mean_absolute_difference_in_changes_between_members_as_percent_of_their_mean_size": 100.0}, "ωB97M-V against r²SCAN+rVV10": {"on_each_member's_sign": {"agree": 2, "disagree": 0}, "on_each_pair's_order": {"agree": 1, "disagree": 0}, "mean_difference": 0.1, "mean_absolute_difference_as_percent_of_the_mean_size": 83.3, "mean_absolute_difference_in_changes_between_members_as_percent_of_their_mean_size": 50.0}, "RPBE against r²SCAN+rVV10": {"on_each_member's_sign": {"agree": 1, "disagree": 1}, "on_each_pair's_order": {"agree": 0, "disagree": 1}, "mean_difference": 0.91, "mean_absolute_difference_as_percent_of_the_mean_size": 758.3, "mean_absolute_difference_in_changes_between_members_as_percent_of_their_mean_size": 408.3}}}, {"quantity": "the adsorption energy, in eV", "methods_and_checks": ["A model of a step in thermal atomic layer etching. Materials and reagents are varied systematically, so this pair needn't be a known or workable etch. A star marks what is bound to the surface. Each gas is the one written molecule, though some would condense or form dimers, as those of Al and Ga do strongly. Plane-wave PAW DFT on slabs in the DFT code, with no zero-point terms. A learned potential proposed the structures, r²SCAN+rVV10 converged them, and any other method is a single point on those. This sort missed our check against the temperatures at which chlorosilanes begin to exchange Cl for F on fluoride powders, which tests only an order. Over 14 cases, the path's highest point over the free reagent in r²SCAN+rVV10 put 16 of 22 like pairs (73%) in the measured order, where the mark was 75% and chance gives 50%. No other reagent or sort of surface was tested. Si(CH₃)₄, which doesn't react, lay above SiCl₄ on 5 of the 5 fluorides that have both values, where the mark was 5 of 6. No single step's measured barrier was found. RPBE has no dispersion term, so can put a state that dispersion binds, as it does a large adsorbed molecule, far too high. The methods' agreement is therefore also counted without it. A search with twice the effort and another seed led DFT to a highest saddle or a product over 0.1 eV lower in 8 of 28 repeated cases (by up to 1.19 eV), and to another sort of outcome in 3. On bare oxides alone, it found a lower one in 4 of 7. "], "members": [{"member": "Cl", "note": "F* + HCl → Cl* + HF. Its own record lists a doubt.", "r²SCAN+rVV10": -0.84, "HSE06-D3(BJ)": -0.74, "rev-vdW-DF2": -0.7, "RPBE": -0.22, "ωB97M-V": -0.76}, {"member": "acac", "note": "F* + Hacac → acac* + HF. acac is acetylacetonate. Its own record lists a doubt.", "r²SCAN+rVV10": -2.22, "HSE06-D3(BJ)": -2.09, "rev-vdW-DF2": -1.93, "RPBE": -1.02, "ωB97M-V": -2.19}, {"member": "hfac", "note": "F* + Hhfac → hfac* + HF. hfac is hexafluoroacetylacetonate. Its own record lists a doubt.", "r²SCAN+rVV10": -1.8, "HSE06-D3(BJ)": -1.55, "rev-vdW-DF2": -1.46, "RPBE": -0.37, "ωB97M-V": -1.69}], "agreement": {"margin": 0.03, "all methods but RPBE": {"on_each_member's_sign": {"agree": 3, "disagree": 0}, "on_each_pair's_order": {"agree": 3, "disagree": 0}}, "all methods": {"on_each_member's_sign": {"agree": 3, "disagree": 0}, "on_each_pair's_order": {"agree": 3, "disagree": 0}}, "HSE06-D3(BJ) against r²SCAN+rVV10": {"on_each_member's_sign": {"agree": 3, "disagree": 0}, "on_each_pair's_order": {"agree": 3, "disagree": 0}, "mean_difference": 0.16, "mean_absolute_difference_as_percent_of_the_mean_size": 9.9, "mean_absolute_difference_in_changes_between_members_as_percent_of_their_mean_size": 10.9}, "rev-vdW-DF2 against r²SCAN+rVV10": {"on_each_member's_sign": {"agree": 3, "disagree": 0}, "on_each_pair's_order": {"agree": 3, "disagree": 0}, "mean_difference": 0.257, "mean_absolute_difference_as_percent_of_the_mean_size": 15.8, "mean_absolute_difference_in_changes_between_members_as_percent_of_their_mean_size": 14.5}, "ωB97M-V against r²SCAN+rVV10": {"on_each_member's_sign": {"agree": 3, "disagree": 0}, "on_each_pair's_order": {"agree": 3, "disagree": 0}, "mean_difference": 0.0733, "mean_absolute_difference_as_percent_of_the_mean_size": 4.5, "mean_absolute_difference_in_changes_between_members_as_percent_of_their_mean_size": 5.8}, "RPBE against r²SCAN+rVV10": {"on_each_member's_sign": {"agree": 3, "disagree": 0}, "on_each_pair's_order": {"agree": 3, "disagree": 0}, "mean_difference": 1.08, "mean_absolute_difference_as_percent_of_the_mean_size": 66.9, "mean_absolute_difference_in_changes_between_members_as_percent_of_their_mean_size": 58.7}}}, {"quantity": "the reaction energy, in eV", "methods_and_checks": ["A model of a step in thermal atomic layer etching. Materials and reagents are varied systematically, so this pair needn't be a known or workable etch. A star marks what is bound to the surface. Each gas is the one written molecule, though some would condense or form dimers, as those of Al and Ga do strongly. Plane-wave PAW DFT on slabs in the DFT code, with no zero-point terms. A learned potential proposed the structures, r²SCAN+rVV10 converged them, and any other method is a single point on those. This sort missed our check against the temperatures at which chlorosilanes begin to exchange Cl for F on fluoride powders, which tests only an order. Over 14 cases, the path's highest point over the free reagent in r²SCAN+rVV10 put 16 of 22 like pairs (73%) in the measured order, where the mark was 75% and chance gives 50%. No other reagent or sort of surface was tested. Si(CH₃)₄, which doesn't react, lay above SiCl₄ on 5 of the 5 fluorides that have both values, where the mark was 5 of 6. No single step's measured barrier was found. RPBE has no dispersion term, so can put a state that dispersion binds, as it does a large adsorbed molecule, far too high. The methods' agreement is therefore also counted without it. A search with twice the effort and another seed led DFT to a highest saddle or a product over 0.1 eV lower in 8 of 28 repeated cases (by up to 1.19 eV), and to another sort of outcome in 3. On bare oxides alone, it found a lower one in 4 of 7. "], "members": [{"member": "Cl", "note": "F* + HCl → Cl* + HF. Its own record lists a doubt.", "r²SCAN+rVV10": 0.33, "HSE06-D3(BJ)": 0.23, "rev-vdW-DF2": 0.33, "RPBE": 0.33, "ωB97M-V": 0.3}, {"member": "acac", "note": "F* + Hacac → acac* + HF. acac is acetylacetonate. The surface after is in the lowest form that was found with the ligand on that atom, and not the path's own. Its own record lists a doubt.", "r²SCAN+rVV10": -0.47, "rev-vdW-DF2": -0.38, "RPBE": 0.07, "HSE06-D3(BJ)": -0.45, "ωB97M-V": -0.57}, {"member": "hfac", "note": "F* + Hhfac → hfac* + HF. hfac is hexafluoroacetylacetonate. The surface after is in the lowest form that was found with the ligand on that atom, and not the path's own. Its own record lists a doubt.", "r²SCAN+rVV10": -0.4, "rev-vdW-DF2": -0.27, "RPBE": 0.28, "HSE06-D3(BJ)": -0.31, "ωB97M-V": -0.45}], "agreement": {"margin": 0.03, "all methods but RPBE": {"on_each_member's_sign": {"agree": 3, "disagree": 0}, "on_each_pair's_order": {"agree": 3, "disagree": 0}}, "all methods": {"on_each_member's_sign": {"agree": 1, "disagree": 2}, "on_each_pair's_order": {"agree": 3, "disagree": 0}}, "HSE06-D3(BJ) against r²SCAN+rVV10": {"on_each_member's_sign": {"agree": 3, "disagree": 0}, "on_each_pair's_order": {"agree": 3, "disagree": 0}, "mean_difference": 0.00333, "mean_absolute_difference_as_percent_of_the_mean_size": 17.5, "mean_absolute_difference_in_changes_between_members_as_percent_of_their_mean_size": 23.8}, "rev-vdW-DF2 against r²SCAN+rVV10": {"on_each_member's_sign": {"agree": 3, "disagree": 0}, "on_each_pair's_order": {"agree": 3, "disagree": 0}, "mean_difference": 0.0733, "mean_absolute_difference_as_percent_of_the_mean_size": 18.3, "mean_absolute_difference_in_changes_between_members_as_percent_of_their_mean_size": 16.3}, "ωB97M-V against r²SCAN+rVV10": {"on_each_member's_sign": {"agree": 3, "disagree": 0}, "on_each_pair's_order": {"agree": 3, "disagree": 0}, "mean_difference": -0.06, "mean_absolute_difference_as_percent_of_the_mean_size": 15.0, "mean_absolute_difference_in_changes_between_members_as_percent_of_their_mean_size": 8.7}, "RPBE against r²SCAN+rVV10": {"on_each_member's_sign": {"agree": 1, "disagree": 2}, "on_each_pair's_order": {"agree": 3, "disagree": 0}, "mean_difference": 0.407, "mean_absolute_difference_as_percent_of_the_mean_size": 101.7, "mean_absolute_difference_in_changes_between_members_as_percent_of_their_mean_size": 85.0}}}]}